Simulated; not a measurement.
{"formula": "Sc4PtCu2Al", "space_group": "R-3m", "property": "Bader charges", "method": {"name": "r²SCAN, with Bader's analysis of the density", "program": "our DFT code", "known_error": "In our tests on over 100 crystals, our DFT code's and VASP's mean charges of an element differed by 0.01 e in the median, and by about 0.3 e at most, in perchlorates, where our DFT code's match a calculation with all the electrons."}, "notes": ["Sites are numbered by element in the order of the structure's list, and are given only where an element's atoms differ by 0.05 e or more.", "A Bader charge is not an oxidation state: in a salt it's usually smaller, and in an alloy it also counts how the atoms share the space.", "Our own script averages the atoms' charges, and gives any maximum of the density on a bond between two like atoms of a non-metal or metalloid to those atoms.", "Electrons between the atoms, as in an electride, count as an atom's unless the density has a maximum there.", "The values leave out spin–orbit coupling."], "values": {"mean_charges_e": {"Sc": 1.51, "Pt": -2.42, "Cu": -1.26, "Al": -1.07}, "charges_of_unlike_sites_e": {"Sc1": 1.47, "Sc2": 1.54}, "mean_basin_volumes_Å3": {"Sc": 11.4, "Pt": 30.6, "Cu": 21.4, "Al": 23.5}}, "structure": {"cell": {"a": 4.64, "c": 22.923}, "sites": [["Sc", "6c", 0, 0, 0.1201], ["Sc", "6c", 0, 0, 0.3719], ["Pt", "3a", 0, 0, 0], ["Cu", "6c", 0, 0, 0.2391], ["Al", "3b", 0, 0, 0.5]], "relaxed_in": "r²SCAN", "starting_structure": "a calculated one from the Alexandria database"}, "ground_state": {"method": "r²SCAN", "program": "our DFT code", "energy_above_hull_meV_per_atom": 25, "magnetic_order": "none"}, "run_times": {"this_property": ["Our DFT code, r²SCAN single point with Bader charges (8 atoms, 784 k-points): 23 s on 4 vCPUs (AMD EPYC)."]}}